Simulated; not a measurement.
{"formula": "CsUBr6", "space_group": "R-3m", "property": "refractive index and optical absorption", "method": {"name": "r²SCAN+U by independent particles, moved to HSE06's gap, without excitons, local fields, phonons or spin–orbit coupling", "program": "dft", "known_error": "We have no test on magnets, and in our tests on 54 other crystals with direct gaps over 1.2 eV, it missed the refractive index measured below the gap by 3% on average."}, "notes": ["In a magnet one shift for all transitions is crude, and those within an ion's own shell, which colour many such crystals, are missing. With uranium, spin–orbit coupling could lower the edge by anything from almost nothing to about 1.2 eV, and no value from this spectrum is corrected for that. If p, d or f levels of uranium form a band edge, spin–orbit coupling mixes them, which can brighten a weak or forbidden transition, though not one that parity forbids, and can shrink the spread between polarisations. r²SCAN+U misplaces the f levels of uranium, so the transitions from or to them are unreliable.", "Spin–orbit coupling, which is left out, splits a partly filled f shell, and may change the gap and this spectrum markedly.", "The onsets share the error of HSE06's gap. We have no test on such magnets, and in our tests on four magnetic dioxides of actinides HSE06 missed the measured gap by 0.3 eV on average.", "The remaining notes are on the crystal's structure and ground state.", "The ground state's moments on uranium are the spins alone, without the orbital moments that spin–orbit coupling brings. The real moments on uranium, and their order, may be quite different, or they may vanish.", "In our tests on UO₂, CeO₂ and CeF₃, the gap in r²SCAN+U was about 1 to 3 eV too narrow (against the measured gaps in Chen and Kaltsoyannis, J. Phys. Chem. C 126, 11426, 2022; Lukens et al., Chemical Science, 2023; and Itoh et al., Journal of Luminescence, 2009).", "r²SCAN+U can choose the wrong magnetic order, or give one to a crystal that really has none."], "caution": "Some of these results are doubtful; see the notes after them.", "structure": {"cell": {"a": 10.651, "c": 9.67}, "sites": [["Cs", "3a", 0, 0, 0], ["U", "3b", 0, 0, 0.5], ["Br", "18h", 0.1184, 0.8816, 0.6627]], "relaxed_in": "r²SCAN+U (U = 1 eV on uranium)", "starting_structure": "a guess, made by putting other elements into another crystal's structure, and relaxing or resizing it with learned potentials"}, "values": {"refractive_index_at_long_wavelengths": 1.89, "electronic_permittivity": 3.57, "refractive_index_at_589_nm": 1.99, "refractive_index_at_589_nm_by_polarisation": {"across c": 1.99, "along c": 2.01}, "birefringence_at_long_wavelengths": 0.022, "birefringence_at_589_nm": 0.023, "abbe_number": null, "onset_of_direct_absorption_at_1_per_μm_eV": 2.8, "onset_above_band_gap_eV": 0.22, "onset_of_direct_absorption_at_10_per_μm_eV": 3.08, "direct_absorption_at_589_nm_per_μm": 0, "efficiency_of_an_ideal_solar_cell_0.5_μm_thick_by_direct_absorption_percent": 6.9}, "ground_state": {"method": "r²SCAN+U", "program": "dft", "energy_above_hull_meV_per_atom": 0, "magnetic_order": "antiferromagnetic"}, "notes_on_the_results": {"notes": ["Every transition is moved up by 0.92 eV, which makes the least direct gap 2.67 eV, as in HSE06. The band gap in HSE06 is 2.58 eV, and without phonons nothing is absorbed between the two.", "The transition across r²SCAN+U's least direct gap is weak: its Kane energy 2|p|²/m is 0.02 eV, as a mean over polarisations (0.04 across c and 0.00 along c). The first transition at that point whose mean Kane energy is 1 eV or more lies 2.66 eV higher.", "Some polarisation reaches 1 per μm at 2.73 eV, and at 3.03 eV all of them do, a spread of 0.30 eV. By axis, it is first reached at 2.77 eV across c and 3.02 eV along c.", "Up to 10 eV, the mean ε₂, smoothed by 0.1 eV, has 6 peaks, of which the lowest in energy and the most prominent are 1.8 at 3.2 eV, 2.8 at 3.7 eV, 2.5 at 5.3 eV and 3.5 at 7.0 eV.", "The mean index rises by 0.1185 from 656 to 486 nm, for an Abbe number of 8.4, which doesn't count, since the crystal absorbs at or near those wavelengths.", "Sunlight (AM1.5G) offers 5.3 mA/cm² above the band gap of 2.58 eV, of which a film 500 nm thick on a mirror, with no reflection at its front, absorbs 3.3 by direct transitions. With only the radiative loss of a perfect absorber with that gap, a film's efficiency would be 6.9%.", "The order of its spins splits polarisations that the given structure makes alike, so the spread of the onsets is unsure, and the birefringence may owe something to that order."]}, "run_times": {"this_property": ["HSE06 single point with band energies, 2 runs (16 atoms, 12 k-points, bands at 7 k-points, spin-polarised): 5.2 to 9.8 min each on 32 vCPUs (Intel Xeon).", "PBEsol+U single point, 2 runs (16 atoms, 6 k-points, spin-polarised): 26 to 45 s each on 4 vCPUs (Intel Xeon).", "PBEsol+U search for the lowest filling of the orbitals (16 atoms, 6 k-points, spin-polarised, light settings): 79 s on 4 vCPUs (Intel Xeon).", "r²SCAN+U single point with independent-particle optics, 2 runs (16 atoms, 72 k-points, spin-polarised): 50 s (1 k-point for the optics, 59 empty bands) and 33 min (130 empty bands, k·p interpolation between the k-points) on 16 vCPUs (Intel Xeon).", "Together these used 17 vCPU-hours."]}}